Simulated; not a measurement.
{"formula": "YVO4", "space_group": "I4_1/a", "property": "refractive index and optical absorption", "method": {"name": "r²SCAN by independent particles, moved to HSE06's gap, without excitons, local fields, phonons or spin–orbit coupling", "program": "dft", "known_error": "In our tests on 54 crystals with direct gaps over 1.2 eV, it missed the refractive index measured below the gap by 3% on average, while Abbe numbers were about a quarter too high, and absorption near the edge was often only half the measured."}, "notes": ["The onsets share the error of HSE06's gap. In our tests on 35 oxides of early transition metals to which it gave over 4 eV, HSE06's gap was always wider than the measured one, mostly an edge of absorption, by 1.0 eV on average.", "The remaining notes are on the crystal's structure and ground state.", "A real form can lie above another if it is made at high pressure or temperature. DFT can also misrank two forms, as r²SCAN puts rutile above anatase, and hcp Co above bcc.", "In our tests on thirteen oxides of pentavalent V, the gap in r²SCAN was from 13% narrower than the measured one to 30% wider, and more often wider."], "structure": {"origin_choice": 2, "cell": {"a": 5.027, "c": 11.205}, "sites": [["Y", "4a", 0, 0.25, 0.125], ["V", "4b", 0, 0.25, 0.625], ["O", "16f", 0.1447, 0.0034, 0.2946]], "relaxed_in": "r²SCAN", "starting_structure": "a calculated one from the Materials Project"}, "values": {"refractive_index_at_long_wavelengths": 2.16, "electronic_permittivity": 4.65, "refractive_index_at_589_nm": 2.22, "refractive_index_at_589_nm_by_polarisation": {"across c": 2.26, "along c": 2.14}, "birefringence_at_long_wavelengths": 0.113, "birefringence_at_589_nm": 0.126, "abbe_number": 25, "onset_of_direct_absorption_at_1_per_μm_eV": 4.52, "onset_above_band_gap_eV": 0.12, "onset_of_direct_absorption_at_10_per_μm_eV": 4.8, "direct_absorption_at_589_nm_per_μm": 0, "efficiency_of_an_ideal_solar_cell_0.5_μm_thick_by_direct_absorption_percent": 0.0}, "measured": ["Measured on YVO4 (zircon type, I41/amd): refractive index 1.98 (at 589 nm, synthetic).", "Measured on YVO4 (I41/amd): refractive index 2.0354 (single crystal, at 488 nm, in the basal plane).", "Measured on YVO4 (I41/amd): refractive index 2.1652 (at 1064 nm, along c, minimum deviation).", "Measured on YVO4 (I41/amd): refractive index 1.97 (at 800 nm).", "Measured on YVO4 (zircon type, I41/amd): refractive index 1.9929 (single crystal, at 630 nm, in the basal plane).", "Measured on YVO4 (I41/amd): refractive index 2.2163 (single crystal, at 632.8 nm, along c).", "Measured on YVO4 (wakefieldite, I41/amd): refractive index 2 (at 589 nm, in the basal plane, synthetic).", "Measured on YVO4 (tetragonal, I41/amd): refractive index 2.17 (at 1064 nm, along c).", "Measured on YVO4 (I41/amd): size of the birefringence 0.2225 (single crystal, at 633 nm, 298 K).", "Measured on YVO4 (I41/amd): size of the birefringence 0.2268 (single crystal, at 589 nm, positive uniaxial)."], "ground_state": {"method": "r²SCAN", "program": "dft", "energy_above_hull_meV_per_atom": 23, "magnetic_order": "none"}, "notes_on_the_results": {"notes": ["Every transition is moved up by 1.23 eV, which makes the least direct gap 4.40 eV, as in HSE06. That is also its band gap.", "The transition across r²SCAN's least direct gap, at Γ, is forbidden or nearly so: its Kane energy 2|p|²/m is under 0.01 eV. The first transition at that point whose mean Kane energy is 1 eV or more lies 0.54 eV higher.", "Some polarisation reaches 1 per μm at 4.49 eV, and at 4.65 eV all of them do, a spread of 0.15 eV. By axis, it is first reached at 4.49 eV across c and 4.65 eV along c.", "Up to 11 eV, the mean ε₂, smoothed, has peaks of 5.7 at 5.4 eV, 4.8 at 6.6 eV, 7.5 at 8.3 eV and 4.1 at 10.5 eV.", "The remaining notes are on the crystal's structure and ground state.", "The crystal lies 23 meV per atom above another structure of this formula, a measured one (COD 9009764) in space group I4_1/amd."]}, "run_times": {"this_property": ["HSE06 single point with band energies (12 atoms, 32 k-points, bands at 2 k-points): 25 s on 16 vCPUs (AMD EPYC).", "r²SCAN single point with independent-particle optics, 2 runs (12 atoms, 128 k-points): 13 s (1 k-point for the optics, 39 empty bands) and 2.4 min (53 empty bands) on 4 vCPUs (AMD EPYC).", "Together these used 17 vCPU-minutes."]}}